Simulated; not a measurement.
{"formula": "V(BF4)2", "space_group": "C2/c", "property": "refractive index and optical absorption", "method": {"name": "r²SCAN+U by independent particles, moved to HSE06's gap, without excitons, local fields, phonons or spin–orbit coupling", "program": "dft", "known_error": "We have no test on magnets, and in our tests on 54 other crystals with direct gaps over 1.2 eV, it missed the refractive index measured below the gap by 3% on average."}, "notes": ["In a magnet one shift for all transitions is crude, and those within an ion's own shell, which colour many such crystals, are missing.", "The onsets share the error of HSE06's gap. In our tests on 44 magnetic insulators of 3d metals, HSE06 missed the measured gap, mostly an edge of absorption, by 0.7 eV on average, and was usually too wide.", "Coordinates of k are in the reciprocal axes of the conventional cell.", "The remaining notes are on the crystal's structure and ground state.", "In our tests on five chlorides and bromides, the gap in r²SCAN with a U was up to 1.5 eV too narrow. We have tested no fluoride, whose gap may be several eV too narrow.", "r²SCAN+U can choose the wrong magnetic order, or give one to a crystal that really has none."], "caution": "The crystal's structure or ground state is in some doubt; see the notes after the results.", "values": {"refractive_index_at_long_wavelengths": 1.33, "electronic_permittivity": 1.76, "refractive_index_at_589_nm": 1.33, "birefringence_at_long_wavelengths": 0.001, "birefringence_at_589_nm": 0.001, "abbe_number": 120, "onset_of_direct_absorption_at_1_per_μm_eV": 8.96, "onset_above_band_gap_eV": 3.68, "onset_of_direct_absorption_at_10_per_μm_eV": 10.75, "direct_absorption_at_589_nm_per_μm": 0, "efficiency_of_an_ideal_solar_cell_0.5_μm_thick_by_direct_absorption_percent": 0.0}, "structure": {"cell": {"a": 9.981, "b": 7.797, "c": 9.245, "beta": 121.08}, "sites": [["V", "4e", 0, 0.1617, 0.25], ["B", "8f", 0.219, 0.0577, 0.6508], ["F", "8f", 0.1244, 0.1731, 0.5149], ["F", "8f", 0.1408, 0.0315, 0.7408], ["F", "8f", 0.1394, 0.3555, 0.2393], ["F", "8f", 0.2427, 0.0904, 0.0931]], "relaxed_in": "r²SCAN+U (U = 1 eV on V)", "starting_structure": "a guess, made by putting other elements into another crystal's structure, and relaxing or resizing it with learned potentials"}, "ground_state": {"method": "r²SCAN+U", "program": "dft", "energy_above_hull_meV_per_atom": 0, "magnetic_order": "ferromagnetic", "kind_of_order_is_decided_in_this_method": false}, "notes_on_the_results": {"notes": ["Every transition is moved up by 1.32 eV, which makes the least direct gap 5.29 eV, as in HSE06. That is also its band gap, to within 0.02 eV.", "The transition across r²SCAN+U's least direct gap, at a point near k = (0.01, 0.04, 0.23), is forbidden or nearly so: its Kane energy 2|p|²/m is under 0.01 eV. No transition at that point up to 3.0 eV higher has a mean Kane energy of 1 eV.", "Direct absorption that is under 1 per μm, but can still matter in a thick piece, begins at the least direct gap of 5.29 eV.", "Some polarisation reaches 1 per μm at 8.81 eV, and at 9.58 eV all of them do, a spread of 0.77 eV. The first polarisation lies nearly perpendicular to the bc plane and the last at 8° from c, 88° apart. In between, the strongest absorption falls back to 1.4 per μm, at 9.32 eV.", "Up to 12 eV, the mean ε₂, smoothed by 0.1 eV, has a peak of 0.88 at 11.6 eV.", "The remaining notes are on the crystal's structure and ground state.", "The crystal's relaxation moved far from the starting structure.", "The magnetic order is undecided, since the lowest states are too close to rank with confidence.", "The gap depends on the order: in r²SCAN+U and on the same k-points, another state, with opposed spins and no net moment, has a gap that is 0.06 eV wider."]}, "run_times": {"this_property": ["HSE06 single point with band energies (22 atoms, 18 k-points, bands at 8 k-points, spin-polarised): 50 s on 16 vCPUs (Intel Xeon).", "r²SCAN+U single point with independent-particle optics (22 atoms, 128 k-points, 64-point k-mesh for the optics, 155 bands, k·p interpolation between the k-points, spin-polarised): 38 s on 16 vCPUs (AMD EPYC).", "r²SCAN+U single point with independent-particle optics (22 atoms, 128 k-points, 1 k-point for the optics, 49 empty bands, spin-polarised): 38 s on 16 vCPUs (AMD EPYC).", "Together these used 34 vCPU-minutes."]}}